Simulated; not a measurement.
{"formula": "SrMg2Pt2", "space_group": "I4/mmm", "property": "relaxed structure and formation energy", "method": {"name": "r²SCAN", "program": "our DFT code", "known_error": "On alloys and other crystals with few anions or none in our tests, it missed measured formation enthalpies by 0.05 eV per atom and volumes by 1.5% on average. Its competing phases and elements may have used one too. Put on one zero, their energies agreed within 0.13 meV per atom in nine of ten, but about one magnetic run in fifty ended in another state."}, "notes": ["A learned potential took the relaxation's first steps, and DFT finished it. No distortion of lower symmetry was looked for, except any that an order of spins or orbitals brings, so the crystal may be unstable against one.", "The values with spin–orbit coupling rest on a further run, with no atom moved. All the others leave it out. In our tests on six compounds, our DFT code and VASP differed by 0.01 eV per atom on average in the coupling's effect on the formation energy.", "The hull is built from a list of measured and predicted phases of these elements, in the same method. Most of those were relaxed by a learned potential and then loosely by DFT, which in a few left the potential's cell as it was.", "In our tests the cohesive energies of 22 transition metals missed by 0.4 eV per atom on average, and a compound carries its elements' errors in proportion.", "The states at the Fermi level are averaged over about 0.1 eV.", "The formation energy is relative to fcc Sr (ferromagnetic in r²SCAN, unlike the real metal; the moments lower it by about 8 meV per atom), hcp Mg and fcc Pt.", "Our list of phases has no other structure of this formula, so none was compared."], "values": {"formation_energy_eV_per_atom": -0.853, "energy_above_hull_meV_per_atom": 0, "cohesive_energy_eV_per_atom": 4.17, "band_gap_eV": 0.0, "states_at_fermi_level_per_eV_per_atom": 0.36, "unenhanced_sommerfeld_coefficient_mJ_per_K2_per_mol_of_atoms": 0.86, "density_g_per_cm3": 8.1, "volume_Å3_per_atom": 21.58, "magnetic_order": "none", "formation_energy_with_spin_orbit_eV_per_atom": -0.813, "band_gap_with_spin_orbit_eV": 0.0, "states_at_fermi_level_with_spin_orbit_per_eV_per_atom": 0.38, "dimensions_of_bonding": 3, "is_polar": false, "nearest_neighbours_Å": {"Pt–Pt": 2.65, "Mg–Pt": 2.69, "Sr–Pt": 3.3}, "neighbours": {"Sr": "8 Pt at 3.30 Å and 8 Mg at 3.65 Å", "Mg": "4 Pt at 2.69 Å, 4 Mg at 3.02 Å and 4 Sr at 3.65 Å [distorted cuboctahedron]", "Pt": "1 Pt at 2.65 Å, 4 Mg at 2.69 Å and 4 Sr at 3.30 Å"}, "lowest_mixture_of_other_formulas": [{"formula": "SrMgPt", "space_group": "P4/nmm", "share_of_atoms": 0.6, "formation_energy_eV_per_atom": -0.798, "structure_is_from": "OQMD"}, {"formula": "MgPt", "space_group": "P4/mmm", "share_of_atoms": 0.4, "formation_energy_eV_per_atom": -0.912, "structure_is_by_analogy": true}], "energy_above_that_mixture_meV_per_atom": -9}, "structure": {"cell": {"a": 4.269, "c": 11.84}, "sites": [["Sr", "2a", 0, 0, 0], ["Mg", "4d", 0, 0.5, 0.25], ["Pt", "4e", 0, 0, 0.3881]], "relaxed_in": "r²SCAN", "before_relaxation": {"source": "a calculated one from the Open Quantum Materials Database", "space_group": "I4/mmm", "cell": {"a": 4.287, "c": 11.846}, "sites": [["Sr", "2a", 0, 0, 0], ["Mg", "4d", 0, 0.5, 0.25], ["Pt", "4e", 0, 0, 0.3875]]}}, "notes_on_the_results": {"notes": ["The relaxed crystal is itself among the listed phases, one from OQMD.", "No lower state came from starting with parallel spins."]}, "run_times": {"relaxation_and_ground_state": ["The learned potential PET-MAD, first guess at the structure, which DFT may not use (5 atoms): 14 s on 4 vCPUs (AMD EPYC).", "Our DFT code, r²SCAN single point, 5 runs (5 atoms): from 7 s (100 k-points, spin-polarised) to 12 s (288 k-points, spin-polarised, light settings) on 4 vCPUs (AMD EPYC), summing to 44 s.", "Our DFT code, r²SCAN relaxation (5 atoms, 400 k-points, 5 steps): 13 s on 4 vCPUs (AMD EPYC).", "Our DFT code, r²SCAN single point with band energies (5 atoms, 400 k-points, bands at 184 k-points): 18 s on 4 vCPUs (AMD EPYC).", "Our DFT code, r²SCAN single point with density of states (5 atoms, 243 k-points, 1,944-point k-mesh for the density of states): 9 s on 4 vCPUs (AMD EPYC).", "Our DFT code, r²SCAN+SOC single point with density of states (5 atoms, 243 k-points, 1,944-point k-mesh for the density of states): 15 s on 16 vCPUs (AMD EPYC).", "Together these used 11 vCPU-minutes."]}}